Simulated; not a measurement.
{"formula": "RbK3(NO3)4", "space_group": "R32", "property": "effective masses", "method": {"name": "r²SCAN without spin–orbit coupling or phonons, as the bare bands' conductivity masses, averaged over each edge's carriers at 300 K", "program": "The DFT code and BoltzTraP2 26.3.1", "known_error": "We have no test on bands as narrow as its holes', whose masses depend strongly on the functional, and whose real carriers often hop as small polarons, while in our tests the electrons' masses of 12 semiconductors were 8% off HSE06's."}, "notes": ["A carrier's mass is the harmonic mean over directions.", "The distance to the next band is the least at one k-point, among the states within 0.1 eV of the edge.", "A density-of-states mass gives the effective density of states at 300 K, and can lie under the conductivity mass where a band isn't parabolic.", "Values are capped at 50 mₑ. A heavier mass is only rough, and the interpolation's noise can make it far too light.", "Coordinates of k are in the reciprocal axes of the conventional cell.", "The remaining notes are on the crystal's structure and ground state.", "The gap in r²SCAN is typically 20 to 30% too narrow, by our tests."], "values": {"electron_mass_mₑ": 2.2, "electron_masses_by_direction_mₑ": {"in the ab plane": 1.7, "along c": 4.6}, "electron_density_of_states_mass_mₑ": 2.3, "effective_density_of_conduction_states_at_300_K_per_cm3": 8.7e+19, "conduction_bottom_at": "zone-boundary point k = (0, 1, 0.5)", "distance_to_the_next_conduction_band_eV": 0.3, "hole_mass_mₑ": 30, "hole_masses_by_direction_mₑ": {"in the ab plane": 25, "along c": "over 50"}, "hole_density_of_states_mass_mₑ": 13, "effective_density_of_valence_states_at_300_K_per_cm3": 1.2e+21, "valence_top_at": "Γ", "distance_to_the_next_valence_band_eV": 0.08}, "structure": {"cell": {"a": 11.274, "c": 9.78}, "sites": [["Rb", "3a", 0, 0, 0], ["K", "9d", 0.5137, 0, 0], ["N", "3b", 0, 0, 0.5], ["N", "9e", 0.4859, 0, 0.5], ["O", "9e", 0.5971, 0, 0.5], ["O", "9e", 0.8889, 0, 0.5], ["O", "18f", 0.0418, 0.2226, 0.8246]], "relaxed_in": "r²SCAN", "starting_structure": "a calculated one from the Alexandria database"}, "ground_state": {"method": "r²SCAN", "program": "dft", "energy_above_hull_meV_per_atom": 31, "magnetic_order": "none"}, "notes_on_the_results": {"notes": ["Holes, whose edge lies at Γ: 24.8 mₑ in the ab plane and 52 along c, with a harmonic mean of 30.0. Their density-of-states mass, with all bands and valleys, is 13.2 mₑ. At the edge's own wavevector, the next band lies 0.08 eV lower. Among the states within 0.1 eV of the edge, that vertical distance is no smaller."]}, "run_times": {"this_property": ["r²SCAN single point with band energies, 4 runs (20 atoms, 28 k-points): from 7 s (bands at 28 k-points) to 57 s (bands at 320 k-points) on 16 vCPUs (Intel Xeon), summing to 2.2 min.", "r²SCAN single point with band energies (20 atoms, 28 k-points, bands at 15 k-points): 20 s on 4 vCPUs (Intel Xeon).", "BoltzTraP2, band interpolation and Boltzmann transport (20 atoms, 7 bands, 137 irreducible k-points): 4 s on 4 vCPUs (AMD EPYC).", "Together these used 37 vCPU-minutes."]}}